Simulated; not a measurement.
{"formula": "Ni2RhGe", "space_group": "Fmmm", "property": "optical response and colour of a metal", "method": {"name": "r²SCAN", "program": "dft", "known_error": "In our tests on 21 metals, its reflectance near 633 nm missed the measured one by 4 percentage points in the median, but by 19 to 28 in copper, TiN and AuAl₂, and in an earlier test by 38 in VN."}, "notes": ["The spectrum is that of independent particles, without local fields or spin–orbit coupling. The free electrons' damping isn't calculated, but taken as 0.1 eV. The transitions between bands are smeared by 0.1 eV, and their lifetimes, which would smooth peaks and dips, are left out.", "A reflectance is a flat surface's at normal incidence, and the colour is that of its mirror reflection in daylight. They and ε are means over polarisations. The film is free-standing and has that mean ε, and the sunlight is AM1.5G. The sphere is far smaller than the wavelength, and a value for a range is a mean over photon energy.", "These are the figures of the magnetic order that is given, and can change much with that order. The plasma energy and colour can be far off if the moments are false.", "The lowest plasmon is taken as the first energy at which ε₁ rises through zero with an ε₂ under 2, or under 5 if that zero is sharp. The strongest peak of energy loss can lie far higher. Over 8 eV ε₁ often grazes zero, so the plasmon can be many eV wide, and another zero could have counted. Its energy hasn't been tested against measurement.", "The remaining notes are on the crystal's structure and ground state.", "r²SCAN can give a metal moments that are too large, or that the real one lacks, and can choose the wrong order."], "values": {"unscreened_plasma_energy_of_free_electrons_eV": 2.66, "least_unscreened_plasma_energy_over_polarisations_eV": 2.14, "polarisation_of_plasmon_and_onset": "along b", "lowest_plasmon_eV": 18.15, "interband_onset_eV": null, "reflectance_percent": {"450 nm": 59, "550 nm": 62, "633 nm": 61, "650 nm": 61}, "permittivity_at_633_nm": {"ε1": -0.74, "ε2": 32}, "interband_ε2": {"0.5 eV": 82, "0.75 eV": 53, "1 eV": 47, "1.25 eV": 40, "1.5 eV": 36, "2 eV": 32, "3 eV": 14, "5 eV": 7.5}, "plasmonic_quality_−ε1/ε2_at_633_nm": 0.02, "colour_CIELAB": {"L*": 83, "a*": -1, "b*": 3, "C*": 3}, "sunlight_absorbed_by_an_opaque_piece_percent": 38, "daylight_through_a_10_nm_film_percent": 15, "width_of_hyperbolic_range_eV": 0.0, "absorption_of_a_small_sphere_in_water_um2_per_um3": {"400 to 700 nm": 13, "700 to 1350 nm": 3.6}, "mean_interband_ε2_from_800_to_2500_nm": 48}, "structure": {"cell": {"a": 6.95, "b": 7.35, "c": 7.603}, "sites": [["Ni", "8f", 0.25, 0.25, 0.25], ["Ni", "8i", 0, 0, 0.2269], ["Rh", "8g", 0.2858, 0, 0], ["Ge", "8h", 0, 0.2294, 0]], "relaxed_in": "r²SCAN", "starting_structure": "a calculated one from the Alexandria database"}, "ground_state": {"method": "r²SCAN", "program": "dft", "energy_above_hull_meV_per_atom": 57, "magnetic_order": "ferromagnetic"}, "notes_on_the_results": {"notes": ["The free electrons' plasma energy is 2.66 eV (2.8 along a, 2.9 along b and 2.1 along c). The plasmon is given for light polarised along b, where the crystal conducts best. That polarisation's ε₁ first rises through zero at 0.25 eV, but with an ε₂ of 154 that is too damped to count as a plasmon. The lowest zero that is sharp, or has little loss, is the plasmon at 18.15 eV.", "For light polarised along b, the ε₂ of the transitions between bands is already over 1 at 0.3 eV, the lowest energy that is looked at, so no onset is given. A clear window, in which it stays under 1 just above the plasmon, is looked for only where the plasmon lies under 5 eV.", "The absorption of a small sphere of it in water has no strong, clear peak between 0.5 and 5 eV, but rises to 56 μm² per μm³ by 5 eV. The sphere's plasmon needs ε₁ near −3.5 and a small ε₂.", "From 4.52 eV to 5.95 eV, ε₁ is negative for one polarisation and positive for another, and that is the widest of several such stretches. But to count as hyperbolic it has to be larger in size than ε₂ in both, and no such range is 0.05 eV wide. Within that stretch it comes nearest at 4.78 eV, where ε is −0.64 + 7.9i along a, −0.60 + 7.6i along b and 0.54 + 6.7i along c."]}, "run_times": {"this_property": ["r²SCAN single point with independent-particle optics (8 atoms, 10×10×10 k-mesh, 132 bands, k·p interpolation between the k-points, spin-polarised): 1.7 min on 16 vCPUs (AMD EPYC)."]}}